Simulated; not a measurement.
{"film": "amorphous In–Zn oxide (In:Zn = 1:1)", "defect": "one added H", "series": "Added H atoms in amorphous In–Zn oxide (In:Zn = 1:1), from site to site", "method": "Plane-wave PAW DFT in our DFT code, at the one k-point (¼, ¼, ¼) and at the film's own fixed lattice. r²SCAN found the structures, with the middle of a smooth cutoff at 330 eV in the searches and then at 540 eV. HSE06, DD-PBE0 and HISS are single points at those structures, at 510 eV. DD-PBE0 has 1/ε∞ = 0.248 of exact exchange, by the film's calculated ε∞, and HISS is a double range-separated hybrid. An even number of electrons was relaxed without spin, and then tested for a lower magnetic state in r²SCAN, but in the hybrids only at saddles with a narrow gap. \"HSE06, relaxed\" is no single point, but has each structure converged again in HSE06. At each charge DFT relaxed starting structures about the site, and for a full shell that stayed there a learned potential proposed more. The lowest form at the site was taken, which needn't be the lowest in the cell. Where hops were searched, it then settled, step by step, into any lower minimum that it reaches with its electrons kept, either over less than 0.2 eV or, if that minimum is no hop away, by a way no higher than its lowest hop. Values are for the settled form unless they say otherwise. H was searched throughout one sphere, of radius 3.5 Å about an O, so its forms lie at different places. At +1 it's a hydroxyl. At −1 it was searched as H⁻ on metal, and separately as a hydroxyl beside two electrons that metals trap within 4.2 Å of the H, and a level takes the lower of those in each method unless it says otherwise. That second search mostly began by drawing two metals together as the O between them made way. It had no learned potential, hops or settling, so how fast its form arises is unknown, and charge 0 wasn't started from it. A formation energy has the Fermi level at the conduction edge, counts O from ½O₂ and H from ½H₂ at rest, and has Kumagai and Oba's correction for a charge's images. A level (q/q′) is the Fermi level at which those charges tie. Levels are counted from the same method's conduction edge in the perfect cell, with its atoms at rest, so a negative one is in the gap and a positive one in the band. That edge is at Γ, from a 2×2×2 mesh. Electrons that spread over more than a quarter of the atoms are the band's, and give no value. Atoms' shares and charges, lengths and harmonic wavenumbers are r²SCAN's. A free energy adds the ideal gas and three modes for each atom that comes or goes, and no other change in the film's vibrations or edges. To see whether the glass itself had relaxed, each full shell's form was undone, with any missing O put back in the best of up to 25 holes. A form one hop away wasn't, and may include such a gain. It's the end of one of the lowest few hops, and others may end lower. In, Ga and Zn count as bonded to O within 2.65, 2.35 and 2.5 Å, and to H within 2.45, 2.2 and 2.25. A bond to O is broken or made if it passes that by 0.15 Å on both sides. Coordinates are in Å from the O, the vacant site, the H or the middle of two H.", "film's_making": "The film is modelled by 7 cubic, periodic and stoichiometric cells of 162 atoms, with no surface and no hydrogen of their own. A learned potential cooled each from a melt, at 10 K/ps from 1,900 to 700 K, at no pressure. 5 more of this film's cells were dropped for beginning to crystallise. r²SCAN relaxed the cells to zero pressure, though a cube keeps a shear stress of about 1 GPa, and aged them: it put a vacancy (neutral, and +2) or a proton at each O, or a hydride beside each metal atom, relaxed, undid that and relaxed again, and kept any form that was over 0.04 eV lower with no O–O or metal–metal bond. A wider search can still find lower ones. A sputtered or ALD film isn't made so, and its structure may differ.", "known_errors": "At 34 sites r²SCAN's search was repeated with twice the effort and another seed. Of their 60 forms, 49 kept their energy within 0.05 eV. Seven came out lower, by up to 0.4 eV (about 30% of r²SCAN's gap), and four higher, by up to 0.75. Forms in five compositions were relaxed again in cells eight times as large, in r²SCAN at the lower cutoff and with no new search. Some bare vacancies then gave their electrons to the band, and fell by 0.4 to 1.5 eV (30% of r²SCAN's gap or more), so the small cell can hold forms that a film wouldn't. They were all three neutral ones whose filled level lay within 0.3 eV of the conduction edge, three of 13 from there to 0.7, and seven of nine at +1 within 0.6, but none of 13 deeper forms. With electrons kept at the defect, 39 levels moved by 0.05 eV (root mean square; 4% of that gap), and 81 formation energies by 0.06, but 20 others, in which more than five atoms move over 0.5 Å, by 0.18 (15%). At the same structures, 16 r²SCAN levels differed in VASP by 0.04 eV, and 40 formation energies by 0.07 (root mean squares; 3 and 5% of the gap). From each method's conduction edge, 29 levels lay on average 0.57 eV higher in r²SCAN than in the RPA with G₀W₀'s edge, and 0.40 higher in HSE06 (19 and 14% of G₀W₀'s gap). DD-PBE0's and HISS's differed from the RPA's by 2 and 5% of it (root mean squares), though their gaps are 17% wider. Those tests were made before the hydroxyl was searched at −1. With about twice the starts its energy stayed within 0.05 eV at 17 of 24 sites, fell at six, by up to 0.3 eV (about 25% of r²SCAN's gap), and rose at one, by 0.4. A site then also starts from the whole cell's other minima, which lowered about one in eight, by a median of 0.3 eV and up to 1.2. Others may be missed by as much. In cells eight times as large, 20 forms with two electrons trapped beside one H were relaxed again too. Five of the nine whose filled level lay over r²SCAN's conduction edge or within 0.3 eV of it gave them to the band, but none of 11 deeper ones. With their electrons kept, their levels moved by 0.05 eV (root mean square; 3% of r²SCAN's gap). With the hydroxyl, 13 r²SCAN levels differed in VASP by 0.02 eV (2% of the gap), and 11 lay on average 0.57 eV over the RPA's, HSE06's 0.36 over, DD-PBE0's 0.04 under and HISS's 0.06 over (19, 12, 1 and 2% of G₀W₀'s gap). The correction for images puts its whole charge at the H, which by a model of two point charges lowers its level by about 0.02 eV.", "lab_check": "We found no measured thermodynamic level or formation energy of this defect in an amorphous film, so those and their trends with composition are unchecked. r²SCAN and HSE06 make H a shallow donor in crystalline ZnO, In₂O₃ and β-Ga₂O₃, as H or muonium is observed to be, while DD-PBE0 and HISS put its (+1/−1) level 0.3 eV under β-Ga₂O₃'s conduction edge. In dense amorphous InGaZnO₄ each method makes the lowest H⁺ stabler than the lowest H⁻ up to the conduction edge, in all eight cells, and in HSE06 no neutral atom was stable at any of 58 sites, as measured carriers and muons imply. A hydroxyl beside two trapped electrons, which was searched after that check, is stabler than the cell's lowest H⁺ at the edge in one of them in DD-PBE0 and HISS, and in none in r²SCAN or HSE06. With no bar set, H⁻'s filled level there (at the 50 or so sites where it stood out from the valence band) was on average 27% shallower in HSE06 than a measured state that grows with H but may be OH's, and 3 to 6% deeper in HISS and DD-PBE0. Five of hydrogen's harmonic wavenumbers in crystalline ZnO and In₂O₃ were 5.3% from measured ones in r²SCAN (root mean square, with the stretches' anharmonicity taken out), which just misses our bar of 5%. HSE06's gap of amorphous InGaZnO₄ is 21% under measured ones, and DD-PBE0's and HISS's are 8 to 9% over.", "cell": {"atoms": "In36 Zn36 O90", "side_Å": 12.81, "film's_density_g/cm³": 6.32}, "site": "cell 7, site 131, an O that was chosen at random, apart from its cell's others", "cell's_gap_eV": {"r²SCAN": 0.79, "HSE06": 1.88, "DD-PBE0": 2.55, "HISS": 2.76, "HSE06, relaxed": 1.96}, "calculated_static_permittivity_in_the_correction": 14.6, "charges": [{"charge": "+1", "starting_structures": "59, of which 17 went to another place or bonding", "hydrogen_is": "a hydroxyl", "hydrogen": [{"nearest_O_Å": 0.978, "next_O_Å": 2.05, "between_those_O_Å": 3.01, "nearest_O's_metals": "In at 2.26 Å (5 O), In at 2.27 Å (6 O), In at 2.37 Å (6 O)", "Bader_charge_e": 0.58}], "from_the_chosen_site_Å": 3.31, "film's_change": {"furthest_move": "O by 0.31 Å"}, "atoms_within_3.5_Å_xyz": "H 0.00 0.00 0.00; O -0.43 -0.78 -0.41; O 0.79 1.83 0.48; O -0.58 -0.21 2.32; In -0.41 -2.13 1.40; In -2.22 0.12 -1.49; In 2.25 1.16 -0.98; In -1.32 2.43 0.64; In 0.75 -1.56 -2.31; O -1.53 2.13 -1.39; O 1.02 1.05 -2.67; O 2.52 -1.01 -1.38; In 0.80 1.38 2.64; O -3.05 1.15 0.64; O -1.19 -1.00 -3.02; Zn -2.62 0.12 2.24", "H's_wavenumbers_cm⁻¹": [3500, 967, 840], "formation_energy_eV": {"r²SCAN": -1.04, "HSE06": -0.95, "DD-PBE0": -0.65, "HISS": -0.68, "HSE06, relaxed": -0.91}, "of_which_the_images'_correction_in_r²SCAN_eV": 0.1}, {"charge": "0", "searched_without": "any start from the hydroxyl beside trapped electrons, which with one electron may be a form too, and the lowest", "starting_structures": "2, of which 2 gave electrons to the conduction band", "no_form": "r²SCAN found none here, and the hybrids weren't tried."}, {"charge": "−1", "searched_as": "H⁻ on metal", "starting_structures": "45, of which 4 went to another place or bonding and 15 gave electrons to the conduction band", "hydrogen_is": "H on metal", "hydrogen": [{"nearest_O_Å": 2.504, "its_metals": "Zn at 1.61 Å (3 O), Zn at 1.64 Å (3 O)", "Bader_charge_e": -0.41}], "from_the_chosen_site_Å": 2.85, "film's_change": {"furthest_move": "O by 1.14 Å", "move_over_0.5_Å": "4 O and 1 Zn", "bonds_broken": "1 In–O and 3 Zn–O", "bonds_made": "3 Zn–O"}, "atoms_within_3.5_Å_xyz": "H 0.00 0.00 0.00; Zn 0.16 1.57 -0.28; Zn 0.57 -0.47 1.47; O -1.70 -1.82 -0.28; O 1.19 1.47 -1.94; O 1.43 -2.20 1.10; O -1.02 -1.25 2.40; O -1.62 1.59 1.82; In -2.61 -0.36 1.26; In 0.20 -2.88 -0.51; O -1.69 2.25 -0.98; O -1.11 -0.47 -2.74; O 1.50 0.88 2.48; In 1.04 -0.40 -2.95; O 3.21 0.46 -0.19; O 1.91 -2.02 -1.72; O 0.62 3.43 0.11", "H's_wavenumbers_cm⁻¹": [1705, 1207, 548], "highest_filled_Kohn–Sham_level_with_over_8%_on_H,_where_near_or_over_the_valence_edge_eV": {"HSE06": -1.62, "DD-PBE0": -2.29, "HISS": -2.47, "HSE06, relaxed": -1.66}, "formation_energy_eV": {"r²SCAN": 1.76, "HSE06": 1.89, "DD-PBE0": 1.58, "HISS": 1.88, "HSE06, relaxed": 1.83}, "of_which_the_images'_correction_in_r²SCAN_eV": 0.1, "a_lower_form_one_hop_away": {"hop": "H moves among the metals", "barrier_in_r²SCAN_eV": 0.34, "formation_energy_eV": {"r²SCAN": 1.71, "HSE06": 1.4, "DD-PBE0": 1.1, "HISS": 0.83, "HSE06, relaxed": 1.33}}, "to_add_for_a_free_energy_eV": {"for its H, against 0.05 bar of H₂": {"100 °C": 0.33}}}, {"charge": "−1", "searched_as": "a hydroxyl beside two trapped electrons", "starting_structures": "100, of which 79 gave electrons to the conduction band, 1 went to another place or bonding and 3 trapped their charge elsewhere in the film. The structure given was relaxed from a minimum of another search in this cell", "hydrogen_is": "a hydroxyl", "hydrogen": [{"nearest_O_Å": 0.975, "next_O_Å": 1.99, "between_those_O_Å": 2.95, "nearest_O's_metals": "In at 2.22 Å (6 O), In at 2.24 Å (5 O)", "Bader_charge_e": 0.57}], "trapped_electrons": {"of_the_highest_filled_level": "In with 3 O has 23% (and gains 0.83 e), Zn with 3 O has 14% (and gains 0.29 e)", "closest_of_those_metals": "In–Zn at 2.64 Å, against 3.23 in the perfect film"}, "from_the_chosen_site_Å": 3.41, "film's_change": {"furthest_move": "O by 3.06 Å", "move_over_0.5_Å": "4 O, 1 Zn and 1 In", "bonds_broken": "2 In–O and 3 Zn–O", "bonds_made": "2 In–O and 4 Zn–O"}, "atoms_within_3.5_Å_xyz": "H 0.00 0.00 0.00; O -0.46 -0.77 -0.38; O 0.85 1.76 0.36; O -0.51 -0.26 2.34; In -0.33 -2.15 1.38; In -2.13 0.10 -1.54; In 2.25 1.06 -1.16; In -1.22 2.48 0.46; O -1.41 2.09 -1.55; In 0.83 1.35 2.55; O 2.48 -1.10 -1.54; O -2.94 1.17 0.54; In 0.77 -2.17 -2.30; Zn -2.50 0.13 2.17; O -1.01 -0.93 -3.10", "H's_wavenumbers_cm⁻¹": [3524, 1000, 751], "trapped_electrons'_Kohn–Sham_level_eV": {"r²SCAN": -0.48, "HSE06": -1.14, "DD-PBE0": -1.78, "HISS": -1.72, "HSE06, relaxed": -1.13}, "formation_energy_eV": {"r²SCAN": 0.73, "HSE06": 0.52, "DD-PBE0": 0.22, "HISS": 0.26, "HSE06, relaxed": 0.48}, "of_which_the_images'_correction_in_r²SCAN_eV": 0.02, "relaxed_at_+1,_in_r²SCAN_at_the_lower_cutoff": {"over_the_form_given_at_+1_eV": 1.72, "film's_furthest_atom_from_its_first_place_Å": 3.11}}], "level_(+1/−1)_from_the_conduction_edge_eV": {"r²SCAN": 0.89, "HSE06": 0.74, "DD-PBE0": 0.44, "HISS": 0.47, "HSE06, relaxed": 0.7}, "that_level_with_each_form_at_−1_eV": {"searched as H⁻ on metal": {"r²SCAN": 1.4, "HSE06": 1.42, "DD-PBE0": 1.12, "HISS": 1.28, "HSE06, relaxed": 1.37}, "searched as a hydroxyl beside two trapped electrons": {"r²SCAN": 0.89, "HSE06": 0.74, "DD-PBE0": 0.44, "HISS": 0.47, "HSE06, relaxed": 0.7}}, "that_level_with_the_lower_forms_one_hop_away_eV": {"r²SCAN": 0.89, "HSE06": 0.74, "DD-PBE0": 0.44, "HISS": 0.47, "HSE06, relaxed": 0.7}, "stable_charge_at_the_conduction_edge,_before_any_hop": {"r²SCAN": "+1", "HSE06": "+1", "DD-PBE0": "+1", "HISS": "+1", "HSE06, relaxed": "+1"}, "those_methods_agree_on_it": true, "notes": ["In the first form at −1, the film doesn't go back once the defect is undone, but in r²SCAN stays 0.06 eV over where it began.", "In the second form at −1, the film doesn't go back once the defect is undone, but in r²SCAN stays 1.48 eV over where it began."], "note_on_the_runs": "A run of rough relaxations has up to four, with the time of all and the steps of the longest.", "run_times": ["rough r²SCAN relaxations of a search, in our DFT code, 32 runs (162 to 163 atoms): 55 to 475 s each on 8 vCPUs (AMD EPYC).", "relaxations with a learned potential, and not DFT, 2 runs (163 atoms): 6 to 8 s each on one shared H100.", "r²SCAN relaxation and single point, in our DFT code, 5 runs (162 to 163 atoms): 182 to 243 s each on 8 vCPUs (AMD EPYC, Intel Xeon).", "single points in HSE06, DD-PBE0, HISS, with the search for lower states, in our DFT code, 3 runs (162 to 163 atoms): 36 to 60 s each on one H200.", "HSE06 relaxation and single point, in our DFT code, 3 runs (162 to 163 atoms): 21 to 26 s each on one H200.", "r²SCAN force constants by finite differences, in our DFT code, 3 runs (163 atoms): 278 to 486 s each on 8 vCPUs (AMD EPYC).", "the molecule H₂ in each method, in our DFT code (2 atoms): 56 s on one H200.", "rough r²SCAN relaxations of a search, in our DFT code, 28 runs (162 to 163 atoms): 78 to 2,203 s each on 4 vCPUs (AMD EPYC, Intel Xeon).", "single points in HSE06, DD-PBE0, HISS, with the search for lower states, in our DFT code (163 atoms): 48 s on one H100.", "HSE06 relaxation and single point, in our DFT code (163 atoms): 43 s on one H100.", "rough r²SCAN relaxations of a search, in our DFT code (162 atoms): 11 s on one H200.", "r²SCAN relaxation and single point, in our DFT code (162 atoms): 11 s on one H200.", "single points in r²SCAN, HSE06, DD-PBE0, HISS, with the search for lower states, in our DFT code (162 atoms): 129 s on one H200.", "single points in HSE06, with the search for lower states, in our DFT code (162 atoms): 36 s on one H200."]}